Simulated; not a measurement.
{"film": "amorphous Y₂Si₂O₇", "guest": "Ag", "method": "Plane-wave PAW DFT in our DFT code, at Γ, in fixed periodic cells with one added atom of the guest. Many starts were proposed by a learned potential, and r²SCAN found every structure here, with a cutoff of 330 eV, coarse grids and a held total spin. Energies are single points at those structures, with a free spin and the program's search for lower electronic states, in r²SCAN, r²SCAN+rVV10 and PBEsol at 570 eV, and in HSE06 and DD-PBE0 at 510 eV. (The cutoffs are smooth, and the program's warnings quote their upper ends, 10% higher.) Another method may prefer another site, spin or path than r²SCAN's. DD-PBE0 is PBE0 with 1/ε∞ of exact exchange, here 0.32. A full shell with a wide gap was tested for a magnetic state only in r²SCAN. There is no spin–orbit coupling, and no thermal or zero-point term. A cell's highest filled and lowest empty Kohn–Sham levels are given where they lie at the guest, shifted for its images, which can put them outside the gap.", "cells": "The film is modelled by 5 periodic cells, with no surface, which were chosen from 8 for a low energy and a wide gap. They were quenched from the melt, with springs to keep hot anions from pairing: 5 by the learned potential NEP89, under 1 GPa, at a median of about 9 K/ps. The learned potential PET-MAD-S 1.6 then annealed each briefly and kept whichever of 210 or more local disturbances lowered it, and r²SCAN+rVV10 relaxed it to zero stress. This record uses 2 of them.", "check_against_measurements": "We found no measured energy of solution or charge level to check these against. Ten ions' bonds in silica, two silicate glasses and As₂Se₃ were a mean of 3.7% from those in X-ray absorption, and mostly too long, which missed our mark of 3%. The measured ions have compensating charges nearby, which these lack, and six are in a glass of another composition.", "known_errors": "Cells scatter by a median 0.14 eV, and in 10 trials another seed's first search moved the stablest energy by a mean of 0.15 eV (each about 6% of a typical one), and at worst by 0.65 eV. In cells four times as large, 9 energies at charge +1 moved by a mean of 0.02 eV (about 1%), 16 at +2 by 0.10 eV (2%), and 10 at higher charges by 0.25 eV (5%), and at worst by 0.53 eV. About a tenth of charged sites have a potential that is centred away from the guest, and can be further off. VASP's r²SCAN, at the same structures, differed from 21 energies of solution by a mean of 0.04 eV (1.5%). A search twice as hard found a site over 0.1 eV lower for 16 of 81 charges, and ended that much higher for 3. Real films have rarer and deeper sites, and other defects, than a few small cells do, and their density may differ.", "film_alone": {"atoms_in_a_cell": {"O": 70, "Si": 20, "Y": 20}, "density_g_per_cm3": 4.04, "r²SCAN_permittivity_at_Γ_as_a_median_of_three_cells": {"static": 10.99, "optical": 3.09}, "gap_at_Γ_eV": {"r²SCAN": 4.9, "r²SCAN+rVV10": 4.79, "PBEsol": 4.26, "HSE06": 6.02, "DD-PBE0": 7.46}}, "definitions": "An energy of solution is that of moving one atom from its own crystal (fcc Ag, relaxed in each semilocal method on a dense mesh), or from the vacuum, to the lowest site found in a cell. Any electrons go to or from the middle of that method's gap. A real contact sets another Fermi level, and each eV higher adds the charge × 1 eV, so a negative energy needn't mean that the metal dissolves. A charge is the whole cell's, and needn't be the guest's oxidation state. Its images are corrected by Kumagai and Oba's scheme. Charges from −1 to +2 were tried. A learned potential relaxed over 100 starts in a cell, in its voids and its bonds, and at each charge r²SCAN relaxed the lowest few and some others. In cell 1 r²SCAN also started from low sites found there for Ru, Ir and Rh. In cell 2 r²SCAN also started from low sites found there for Co, Na and Ru. The guest replaces no atom, so a slow reaction with the film could end lower. A charge has values only if r²SCAN leaves no loose electron, hole or spin in the film in at least half of the cells, though the film's own bonds may take up or give a pair of electrons. A level under 0 or over the gap lies in a band. Two of the film's atoms count as bonded up to 0.33 Å over their covalent radii's sum, unless both are Si, Ge, B or P and they share two or more N, O or C neighbours. A bond is listed as broken or made only if their distance also changes by over 0.5 Å, and a metal's contacts with metals, Si or Ge aren't listed.", "stablest_charge_at_mid-gap": {"r²SCAN": "+1", "r²SCAN+rVV10": "+1", "PBEsol": "+1", "HSE06": "+1", "DD-PBE0": "+1"}, "its_mean_energy_of_solution_eV": {"from_its_crystal": {"r²SCAN": 0.99, "r²SCAN+rVV10": 0.84, "PBEsol": 1.22}, "from_the_free_atom": {"r²SCAN": -1.89, "r²SCAN+rVV10": -2.33, "PBEsol": -1.87, "HSE06": -1.58, "DD-PBE0": -1.77}}, "references'_moments_μB": {"the_free_atom": 1.0}, "mean_charge_levels_over_the_valence_edge_eV": {"r²SCAN": {"+2/+1": 0.55, "+1/−1": 3.44}, "r²SCAN+rVV10": {"+2/+1": 0.56, "+1/−1": 3.41}, "PBEsol": {"+2/+1": 0.38, "+1/−1": 2.97}, "HSE06": {"+2/+1": 1.14, "+1/−1": 4.34}, "DD-PBE0": {"+2/+1": 1.89, "+1/−1": 5.22}}, "methods_agree_on": {"the_stablest_charge": true, "the_sign_from_its_crystal": true, "the_sign_from_the_free_atom": true}, "by_charge": {"−1": {"mean_from_its_crystal_eV": {"r²SCAN": 2.97, "r²SCAN+rVV10": 2.86, "PBEsol": 2.89}, "mean_from_the_free_atom_eV": {"r²SCAN": 0.1, "r²SCAN+rVV10": -0.31, "PBEsol": -0.19, "HSE06": 1.08, "DD-PBE0": 1.21}, "r²SCAN_lowest_sites": {"cell 1": {"from_its_crystal_eV": 3.13, "charge_correction_in_that_eV": 0.16, "film's_bonds_changed": {"broken": {"Si–O": 1}, "made": {"Y–O": 2}}, "neighbours_Å": "Si 2.33, O 2.36, O 2.63", "guest's_Bader_charge_e": -0.02, "cell's_moment_μB": 0, "highest_filled_level": {"over_the_film's_valence_edge_eV": 2.47, "share_on_the_guest": 0.39}, "atoms_within_3.6_Å_of_the_guest_xyz": "Si 0.12 -1.36 1.89; O -1.65 1.69 0.14; O 0.68 1.68 -1.90; O 1.35 -1.03 -2.15; O -1.66 0.07 -2.39; O 2.68 1.25 0.94; Y 2.82 0.42 -1.50; O 0.62 2.89 1.33; O -1.42 -1.86 2.28; O 0.99 -2.76 1.48; O 0.70 -0.54 3.22; Y -1.78 2.26 -1.92; O -3.09 -1.49 -0.61; Si -2.32 2.11 1.51; Si -2.52 -1.24 -2.09; O -1.95 1.12 2.72"}, "cell 2": {"from_its_crystal_eV": 2.81, "charge_correction_in_that_eV": 0.18, "film's_bonds_changed": {"broken": {"Y–O": 18, "Si–O": 3}, "made": {"Y–O": 18, "Si–O": 2}}, "neighbours_Å": "Si 2.31, O 2.34, O 2.55, O 2.63, O 2.65, Y 3.56", "guest's_Bader_charge_e": -0.08, "cell's_moment_μB": 0, "highest_filled_level": {"over_the_film's_valence_edge_eV": 2.1, "share_on_the_guest": 0.37}, "atoms_within_3.6_Å_of_the_guest_xyz": "Si -1.87 -1.21 -0.61; O 2.32 0.23 -0.09; O 0.64 -2.15 1.21; O 0.29 1.79 -1.91; O 0.00 2.52 0.82; Y 1.78 2.34 -0.51; O 0.64 -1.18 -2.80; O -1.64 -2.71 0.13; Si 0.16 2.16 2.37; Si -0.86 -2.70 1.55; Y -1.56 2.75 -0.87; O 1.68 1.48 2.50; O -1.08 1.28 2.92; O -2.17 -1.35 -2.21; O -3.32 -0.68 -0.01; O -1.66 -1.59 2.52; Y 2.77 -0.98 -1.87; Y -3.00 0.34 1.89"}}}, "0": {"mean_from_its_crystal_eV": {"r²SCAN": 2.46, "r²SCAN+rVV10": 2.33, "PBEsol": 2.57}, "mean_from_the_free_atom_eV": {"r²SCAN": -0.41, "r²SCAN+rVV10": -0.84, "PBEsol": -0.52, "HSE06": 0.18, "DD-PBE0": 0.14}, "r²SCAN_lowest_sites": {"cell 1": {"from_its_crystal_eV": 2.3, "film's_bonds_changed": "none", "neighbours_Å": "O 2.38, Si 2.98", "guest's_Bader_charge_e": 0.12, "cell's_moment_μB": 1.0, "guest's_Hirshfeld_moment_μB": 0.42, "highest_filled_level": {"over_the_film's_valence_edge_eV": 3.35, "share_on_the_guest": 0.45}, "atoms_within_3.6_Å_of_the_guest_xyz": "O -1.49 1.86 0.14; O 1.49 -0.72 -2.31; O 0.83 1.99 -2.04; Si 0.29 -1.54 2.53; O -1.54 0.35 -2.55; O -1.31 -1.51 2.26; O 1.09 -2.48 1.42; O 0.91 -0.13 3.07; O -2.94 -1.19 -0.72; O 2.77 1.55 0.83; Y 2.90 0.75 -1.59; Si -2.40 -0.94 -2.21; O 0.73 3.21 1.24; Y -1.60 2.49 -1.93; Si -2.20 2.37 1.47; O -1.85 1.42 2.72; Y 2.07 -2.58 -1.41"}, "cell 2": {"from_its_crystal_eV": 2.62, "film's_bonds_changed": {"broken": {"Y–O": 8, "Si–O": 2}, "made": {"Y–O": 8, "Si–O": 2}}, "neighbours_Å": "O 2.41, O 2.58, O 2.61, Y 2.91", "guest's_Bader_charge_e": 0.11, "cell's_moment_μB": 1.0, "guest's_Hirshfeld_moment_μB": 0.42, "highest_filled_level": {"over_the_film's_valence_edge_eV": 2.71, "share_on_the_guest": 0.47}, "lowest_empty_level": {"over_the_film's_valence_edge_eV": 3.74, "share_on_the_guest": 0.41}, "atoms_within_3.6_Å_of_the_guest_xyz": "O -0.57 -1.86 -1.42; O 1.73 -1.91 -0.05; O -0.32 2.22 -1.33; O 0.88 0.31 -2.65; O 0.30 -0.26 2.87; Y -1.55 1.03 2.24; Si 0.62 -2.81 -0.83; O 2.73 0.25 1.30; O 1.14 2.87 0.82; Si -0.20 3.23 -0.04; Si 1.88 0.02 2.66; Si 0.04 1.75 -2.83; O -1.36 2.96 1.01; O -3.42 -0.74 0.28"}}}, "+1": {"mean_from_its_crystal_eV": {"r²SCAN": 0.99, "r²SCAN+rVV10": 0.84, "PBEsol": 1.22}, "mean_from_the_free_atom_eV": {"r²SCAN": -1.89, "r²SCAN+rVV10": -2.33, "PBEsol": -1.87, "HSE06": -1.58, "DD-PBE0": -1.77}, "r²SCAN_lowest_sites": {"cell 1": {"from_its_crystal_eV": 0.8, "charge_correction_in_that_eV": 0.05, "film's_bonds_changed": {"broken": {"Y–O": 8, "Si–O": 1}, "made": {"Y–O": 5, "Si–O": 1}}, "neighbours_Å": "O 2.21, O 2.30, O 2.32, O 2.58", "guest's_Bader_charge_e": 0.59, "cell's_moment_μB": 0, "highest_filled_level": {"over_the_film's_valence_edge_eV": 0.94, "share_on_the_guest": 0.44}, "atoms_within_3.6_Å_of_the_guest_xyz": "O -0.43 -0.97 1.93; O 2.21 0.47 -0.44; O -0.04 0.61 -2.24; O 1.49 -2.02 -0.59; O 0.24 2.71 0.17; O -2.36 1.74 0.44; Si -1.33 2.85 -0.13; Y -2.22 0.43 2.23; Y -1.18 -2.87 0.89; Y 2.41 -0.46 -2.41; Y 3.25 -1.24 0.55; Si -0.80 1.88 -2.87; Si 0.85 -3.00 -1.68; Y 2.39 2.54 -0.68; O -3.05 -1.43 1.22; O -0.49 1.44 3.26; O 2.81 0.25 2.22"}, "cell 2": {"from_its_crystal_eV": 1.18, "charge_correction_in_that_eV": 0.09, "film's_bonds_changed": {"broken": {"Y–O": 12, "Si–O": 2}, "made": {"Y–O": 12, "Si–O": 2}}, "neighbours_Å": "O 2.33, O 2.43, O 2.47, O 2.50", "guest's_Bader_charge_e": 0.68, "cell's_moment_μB": 0, "highest_filled_level": {"over_the_film's_valence_edge_eV": 0.11, "share_on_the_guest": 0.56}, "atoms_within_3.6_Å_of_the_guest_xyz": "O -1.46 -1.68 0.68; O 1.46 1.52 1.21; O -1.26 1.85 -1.03; O 1.27 -1.46 1.58; O 0.49 -1.78 -2.11; O 1.47 2.00 -1.38; Si -2.67 -1.22 -0.26; O -2.06 -1.04 -1.85; Si 2.39 2.03 0.02; Si -0.01 2.74 -1.62; O -1.78 1.65 2.12; Y 0.21 1.59 2.99; O -3.40 0.20 0.00; O 2.84 -1.06 -1.55; Si -1.00 -1.99 -2.77"}}}, "+2": {"mean_from_its_crystal_eV": {"r²SCAN": 2.88, "r²SCAN+rVV10": 2.68, "PBEsol": 2.97}, "mean_from_the_free_atom_eV": {"r²SCAN": 0.01, "r²SCAN+rVV10": -0.49, "PBEsol": -0.11, "HSE06": 0.29, "DD-PBE0": 0.06}, "r²SCAN_lowest_sites": {"cell 1": {"from_its_crystal_eV": 2.41, "charge_correction_in_that_eV": 0.4, "film's_bonds_changed": {"broken": {"Y–O": 8, "Si–O": 1}, "made": {"Y–O": 5, "Si–O": 1}}, "neighbours_Å": "O 2.13, O 2.15, O 2.17, O 2.60, O 2.67", "guest's_Bader_charge_e": 0.88, "cell's_moment_μB": 1.0, "guest's_Hirshfeld_moment_μB": 0.37, "highest_filled_level": {"over_the_film's_valence_edge_eV": -0.07, "share_on_the_guest": 0.31}, "lowest_empty_level": {"over_the_film's_valence_edge_eV": 0.85, "share_on_the_guest": 0.38}, "atoms_within_3.6_Å_of_the_guest_xyz": "O 2.07 0.39 -0.30; O -0.37 -0.98 1.88; O -0.06 0.56 -2.09; O 1.49 -2.07 -0.51; O 0.24 2.64 0.25; O -2.31 1.57 0.51; Si -1.34 2.77 -0.03; Y -2.26 0.37 2.37; Y -1.21 -2.97 0.99; Y 2.40 -0.58 -2.34; Si -0.82 1.82 -2.76; Y 2.36 2.54 -0.56; Si 0.82 -3.06 -1.58"}, "cell 2": {"from_its_crystal_eV": 3.36, "charge_correction_in_that_eV": 0.45, "film's_bonds_changed": {"broken": {"Y–O": 12, "Si–O": 2}, "made": {"Y–O": 13, "Si–O": 2}}, "neighbours_Å": "O 2.15, O 2.17, O 2.18, O 2.24", "guest's_Bader_charge_e": 1.03, "cell's_moment_μB": 1.0, "guest's_Hirshfeld_moment_μB": 0.45, "highest_filled_level": {"over_the_film's_valence_edge_eV": -0.82, "share_on_the_guest": 0.31}, "lowest_empty_level": {"over_the_film's_valence_edge_eV": 0.2, "share_on_the_guest": 0.46}, "atoms_within_3.6_Å_of_the_guest_xyz": "O -1.37 -1.66 0.15; O 1.22 -1.43 1.09; O 1.38 1.50 0.77; O -0.96 1.61 -1.22; O -1.74 1.53 1.71; Si -2.65 -1.25 -0.75; O 1.64 1.95 -1.81; Si 2.44 1.97 -0.35; O 0.49 -1.86 -2.55; Y 0.18 1.68 2.74; Si 0.11 2.61 -1.97; O -2.08 -1.12 -2.34; Si 1.06 -1.69 2.71; O -3.36 0.17 -0.47; O 0.72 -0.29 3.43"}}}}, "doubts": ["Some of these results are doubtful; see the notes after them."], "notes_on_the_results": {"doubts": ["At charge 0 in cell 2, the film ends 0.42 eV lower in r²SCAN once the guest is taken out again, and that gain isn't counted.", "At charge +1 in cell 2, the film ends 0.43 eV lower in r²SCAN once the guest is taken out again, and that gain isn't counted.", "At charge +2 in cell 2, the film ends 0.43 eV lower in r²SCAN once the guest is taken out again, and that gain isn't counted."]}, "run_times": ["the guest's starting places, by geometry alone, 2 runs: 8 to 14 s each on 4 vCPUs (AMD EPYC 9755).", "relaxations with a learned potential, and not DFT, 16 runs (111 atoms): 7 to 40 s each on one shared H100.", "relaxations at each charge, in r²SCAN at the searches' cutoff, in our DFT code, 2 runs (111 atoms): 80 to 89 s each on one H100.", "relaxations at each charge, in r²SCAN at the searches' cutoff, in our DFT code, 10 runs (111 atoms): 144 to 521 s each on 4 vCPUs (AMD EPYC 9755).", "single points in r²SCAN, then r²SCAN+rVV10, then PBEsol, with the search for lower states, in our DFT code, 10 runs (110 to 111 atoms): 135 to 283 s each on 8 vCPUs (AMD EPYC 9755, Intel Xeon).", "single points in HSE06, then DD-PBE0, with the search for lower states, in our DFT code, 2 runs (110 atoms): 15 to 20 s each on one H200.", "relaxations of the film with the guest taken out, in r²SCAN at the searches' cutoff, in our DFT code, 7 runs (110 atoms): 116 to 389 s each on 4 vCPUs (AMD EPYC 9755).", "single points in r²SCAN, with the search for lower states, in our DFT code, 7 runs (110 atoms): 87 to 328 s each on 8 vCPUs (AMD EPYC 9755).", "single points in HSE06, then DD-PBE0, with the search for lower states, in our DFT code, 8 runs (111 atoms): 16 to 40 s each on one H100.", "the free atom in r²SCAN, in our DFT code (1 atoms): 19 s on 8 vCPUs (AMD EPYC).", "the free atom in r²SCAN+rVV10, in our DFT code (1 atoms): 20 s on 8 vCPUs (AMD EPYC).", "the free atom in PBEsol, in our DFT code (1 atoms): 10 s on 8 vCPUs (AMD EPYC).", "the free atom in HSE06, in our DFT code (1 atoms): 25 s on 8 vCPUs (AMD EPYC).", "the free atom in DD-PBE0, in our DFT code (1 atoms): 40 s on 8 vCPUs (AMD EPYC 9755).", "the guest's own crystal, relaxed in r²SCAN, in our DFT code (1 atoms): 9 s on 8 vCPUs (AMD EPYC).", "the guest's own crystal, relaxed in r²SCAN+rVV10, in our DFT code (1 atoms): 10 s on 8 vCPUs (AMD EPYC).", "the guest's own crystal, relaxed in PBEsol, in our DFT code (1 atoms): 7 s on 8 vCPUs (AMD EPYC)."]}